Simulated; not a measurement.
{"material": "amorphous Ni₆₅Mg₂₂Mo₇Ta₆", "family": "amorphous metals", "design": {"base": "Ni", "second": "Ta", "second_percent": 6, "third": "Mo", "third_percent": 7, "fourth": "Mg", "fourth_percent": 22}, "nominal_atomic_percent": {"Mg": 22.0, "Mo": 7.0, "Ni": 65.0, "Ta": 6.0}, "method": "One cell of this glass, which learned potentials quenched from the melt and DFT then relaxed. One cell's values scatter about the glass's. So fast a quench leaves more disorder than a real glass has, and the composition may really crystallise or unmix. VASP then calculated the cells in r²SCAN at one k-point, without spin. A cell counts as relaxed if no force is over 0.15 eV/Å. For the moduli, our DFT code relaxed the atoms of this cell further, to a tolerance of 0.01 eV/Å, in r²SCAN at one k-point, at VASP's volume and with spin treated as in VASP. No atom moved by more than 0.03 Å. Our DFT code then relaxed the atoms again under each of six strains, at ±1%. A cell gives no moduli if an atom then moves by over 0.15 Å. One k-point is coarse for a metal, so a finer mesh could move the moduli either way. The moduli are Voigt's averages, an upper bound. Neighbours are counted within the mean of their solid-angle shells, and their means are over the atoms. The mean bond length averages each kind of bond's median. The formation energy is from the elements' crystals and molecules, whose runs had their own cutoff and k-meshes, with no correction.", "check_against_measurements": {"summary": "Against measurements on amorphous metals, this method's mean error, and its root-mean-square error in a change, were: density 3% high and 9% (31 cases); Young's modulus 9% low and 17% (58 cases, and 2 with no value). Over amorphous materials of all sorts, they were 1% high and 2% for 50 bond lengths, and 1% high and 13% for 53 coordination numbers. No formation energy or thermal conductivity was compared. Magnetisations were compared almost only for alloys rich in Fe, Co and Ni. The spins start parallel, so a dilute alloy can keep a moment here and really be no ferromagnet, as Co₄₅Y₅₅ did, with 0.12 T. Moduli for which DFT relaxed the atoms under strain, as here, weren't compared with measurements. In those that were, a learned potential proposed how the atoms shift, which relaxes them less fully, and so gives stiffer values. So this record's method is probably further below measured moduli, on average, than that comparison shows.", "properties": {"density": {"bar": "missed, with an error in a change of 9%, against a bar of 5.5% and 80% for predicting no change", "least_change_taken_as_resolved": "10%"}, "Young's modulus": {"bar": "unchecked", "least_change_taken_as_resolved": "22%"}}}, "atoms_in_the_cell": {"Mg": 22, "Mo": 7, "Ni": 65, "Ta": 6}, "density_g_per_cm3": 7.818, "youngs_modulus_gpa": 107.821, "mean_coordination": 12.16, "mean_bond_length_angstrom": 2.636, "formation_energy_ev_per_atom": 0.002, "bulk_modulus_gpa": 136.982, "shear_modulus_gpa": 39.385, "failures": [], "structure_from_the_learned_potential": {"cubic_cell_side_angstrom": 10.895, "positions_angstrom": {"Mg": [[3.309, 6.144, 1.143], [1.567, 7.358, 2.762], [4.317, 2.842, 7.298], [10.142, 3.74, 9.926], [0.855, 4.45, 3.186], [10.137, 7.311, 1.249], [5.326, 8.384, 10.864], [9.873, 8.985, 9.859], [9.233, 2.175, 1.874], [1.447, 10.163, 9.555], [7.071, 2.615, 3.686], [10.066, 2.463, 4.732], [7.285, 1.713, 6.411], [8.575, 10.864, 4.017], [3.398, 3.615, 4.533], [9.063, 9.873, 1.5], [6.528, 8.973, 2.481], [5.207, 2.012, 1.346], [5.033, 0.106, 7.053], [7.246, 4.145, 1.273], [0.096, 5.275, 7.01], [4.821, 0.09, 10.134]], "Mo": [[9.539, 0.987, 8.892], [8.199, 9.912, 7.754], [0.467, 7.937, 5.567], [6.175, 5.802, 10.127], [6.155, 3.263, 9.606], [2.272, 3.817, 10.615], [4.74, 5.898, 5.96]], "Ni": [[2.957, 3.234, 1.996], [6.765, 9.728, 5.469], [2.666, 4.704, 6.803], [9.636, 7.648, 7.533], [5.873, 3.811, 5.49], [6.326, 4.8, 7.625], [7.173, 0.53, 1.528], [8.16, 6.356, 2.252], [3.4, 7.106, 9.804], [1.521, 1.938, 3.568], [8.131, 7.916, 4.066], [4.632, 4.244, 0.435], [1.28, 7.632, 10.718], [1.824, 5.955, 5.023], [10.263, 6.559, 3.698], [1.316, 3.017, 5.866], [5.145, 4.206, 2.815], [2.975, 9.15, 0.535], [7.675, 7.844, 0.53], [1.142, 1.74, 9.813], [0.838, 1.081, 7.33], [9.253, 9.128, 5.679], [3.623, 9.154, 8.671], [8.538, 5.535, 8.131], [8.118, 3.094, 8.381], [8.946, 4.538, 3.762], [10.516, 0.608, 0.25], [5.286, 6.992, 8.263], [0.985, 7.954, 8.358], [0.793, 5.407, 0.546], [7.533, 10.061, 10.293], [3.973, 8.299, 2.617], [10.205, 2.863, 7.3], [8.236, 4.102, 6.105], [10.339, 6.469, 9.501], [0.781, 9.553, 1.258], [8.503, 5.757, 10.668], [3.971, 6.107, 3.642], [4.714, 8.556, 6.52], [0.422, 10.752, 5.143], [3.712, 1.215, 3.265], [3.026, 8.03, 4.875], [5.763, 6.432, 1.827], [2.728, 1.096, 5.532], [4.017, 4.854, 8.93], [10.74, 9.812, 7.449], [9.756, 4.713, 1.578], [3.868, 2.346, 9.8], [0.637, 2.769, 1.219], [1.815, 3.201, 8.234], [7.906, 1.817, 10.609], [4.474, 10.466, 1.82], [0.035, 0.439, 2.683], [2.931, 0.851, 8.249], [5.052, 1.662, 5.105], [6.022, 0.327, 3.531], [6.857, 0.899, 8.744], [5.537, 7.8, 4.454], [7.757, 7.637, 9.101], [1.608, 5.602, 9.13], [10.588, 9.035, 3.486], [9.049, 6.253, 5.641], [9.503, 0.642, 6.398], [4.312, 10.091, 4.674], [6.035, 9.255, 8.477]], "Ta": [[2.257, 0.895, 1.037], [2.162, 10.105, 3.474], [6.814, 5.646, 4.114], [2.845, 6.999, 7.38], [2.33, 9.867, 6.616], [7.178, 7.467, 6.587]]}}, "structure_relaxed_by_dft": {"cubic_cell_side_angstrom": 10.906, "positions_angstrom": {"Mg": [[3.323, 6.146, 1.113], [1.568, 7.35, 2.774], [4.394, 2.868, 7.352], [10.135, 3.708, 9.933], [0.855, 4.451, 3.221], [10.169, 7.3, 1.221], [5.343, 8.382, 10.873], [9.846, 8.957, 9.857], [9.288, 2.229, 1.892], [1.41, 10.185, 9.575], [7.091, 2.589, 3.703], [10.075, 2.441, 4.763], [7.282, 1.669, 6.426], [8.58, 10.868, 3.996], [3.412, 3.625, 4.562], [9.099, 9.853, 1.493], [6.526, 9.03, 2.442], [5.229, 1.977, 1.356], [5.003, 0.086, 7.079], [7.263, 4.163, 1.338], [0.117, 5.275, 7.013], [4.75, 0.045, 10.159]], "Mo": [[9.477, 0.923, 8.845], [8.157, 9.884, 7.778], [0.498, 7.955, 5.55], [6.16, 5.814, 10.209], [6.224, 3.357, 9.687], [2.297, 3.8, 10.571], [4.764, 5.892, 5.965]], "Ni": [[2.953, 3.266, 1.99], [6.765, 9.767, 5.447], [2.666, 4.702, 6.86], [9.678, 7.639, 7.511], [5.913, 3.811, 5.514], [6.373, 4.858, 7.638], [7.297, 0.614, 1.597], [8.173, 6.389, 2.231], [3.404, 7.147, 9.805], [1.519, 1.937, 3.573], [8.111, 7.928, 4.072], [4.634, 4.217, 0.478], [1.28, 7.618, 10.702], [1.876, 5.945, 5.046], [10.244, 6.571, 3.679], [1.315, 3.045, 5.859], [5.159, 4.207, 2.847], [2.986, 9.118, 0.48], [7.704, 7.857, 0.504], [1.124, 1.732, 9.838], [0.826, 1.067, 7.308], [9.246, 9.127, 5.674], [3.579, 9.178, 8.666], [8.613, 5.501, 8.095], [8.108, 3.102, 8.363], [8.951, 4.511, 3.751], [10.425, 0.628, 0.19], [5.292, 6.988, 8.281], [1.01, 7.984, 8.349], [0.814, 5.386, 0.521], [7.54, 10.133, 10.334], [3.966, 8.29, 2.598], [10.186, 2.847, 7.316], [8.271, 4.063, 6.09], [10.357, 6.447, 9.493], [0.817, 9.562, 1.259], [8.508, 5.725, 10.665], [3.974, 6.095, 3.633], [4.738, 8.564, 6.517], [0.393, 10.75, 5.126], [3.701, 1.247, 3.292], [3.041, 8.035, 4.868], [5.753, 6.482, 1.862], [2.727, 1.121, 5.557], [4.057, 4.878, 8.968], [10.735, 9.805, 7.46], [9.8, 4.743, 1.587], [3.964, 2.355, 9.833], [0.643, 2.841, 1.202], [1.8, 3.168, 8.234], [7.967, 1.835, 10.615], [4.353, 10.473, 1.834], [0.023, 0.437, 2.651], [2.923, 0.886, 8.288], [5.06, 1.656, 5.134], [5.988, 0.334, 3.497], [6.765, 0.954, 8.791], [5.55, 7.793, 4.418], [7.756, 7.589, 9.087], [1.636, 5.612, 9.144], [10.594, 9.038, 3.467], [9.058, 6.232, 5.638], [9.482, 0.597, 6.381], [4.295, 10.118, 4.682], [6.01, 9.251, 8.529]], "Ta": [[2.216, 0.923, 1.058], [2.125, 10.117, 3.494], [6.84, 5.648, 4.12], [2.867, 7.027, 7.337], [2.299, 9.881, 6.624], [7.185, 7.511, 6.583]]}}, "run_times": ["tight r²SCAN relaxation in our DFT code, 6 runs (100 atoms): 36 to 154 s each on 16 vCPUs (AMD EPYC, Intel Xeon).", "r²SCAN relaxations in our DFT code at a strain of each sign, 27 runs (100 atoms): 54 to 198 s each on 16 vCPUs (AMD EPYC, Intel Xeon)."]}